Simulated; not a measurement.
{"formula": "YCoO3", "space_group": "Pnma", "property": "point defect", "of": {"defect": "Y vacancy"}, "method": {"name": "HSE06 supercell at one k-point, with the atoms held where r²SCAN left them after a search in PBEsol, and corrected for its size", "program": "VASP 6.6.1, with our DFT code for the band gap and the permittivities, and pydefect 0.10.1 for the correction"}, "notes": ["Charges from +1 to −3 were calculated, in a supercell of 80 atoms whose images lie 10.3 Å apart. There, at one mean-value k-point, away from Γ, VASP relaxed 42 defect structures with PBEsol, and then, with r²SCAN, the best at each charge that the defect held. A relaxation stops, often at its first step in the second functional, once it is predicted to gain under 4 meV more in the first or 8 meV in the second, and that gain is counted. One that runs out of steps may have up to 50 meV left. The size correction (after Kumagai and Oba) uses a static permittivity of 16.7 to 17.5 by axis.", "The host's Co may turn high-spin beside a defect, which wasn't sought, so lower states may have been missed.", "The remaining notes are on the crystal's structure and ground state.", "A real form can lie above another if it is made at high pressure or temperature. DFT can also misrank two forms, as r²SCAN puts rutile above anatase, and hcp Co above bcc."], "caution": "Some of these results are doubtful; see the notes after them.", "structure": {"cell": {"a": 5.413, "b": 7.358, "c": 5.131}, "sites": [["Y", "4c", 0.0697, 0.25, 0.4816], ["Co", "4a", 0, 0, 0], ["O", "4c", 0.4739, 0.25, 0.5968], ["O", "8d", 0.2, 0.5488, 0.6945]], "relaxed_in": "r²SCAN", "starting_structure": "a calculated one from the Materials Project"}, "values": {"stable_charges": null, "transition_levels": null}, "ground_state": {"method": "r²SCAN", "program": "our DFT code", "energy_above_hull_meV_per_atom": 14, "magnetic_order": "none"}, "notes_on_the_results": {"notes": ["VASP then ran HSE06 on five of the defect's structures and on the perfect cell, with the atoms held. Those are the states that were stable in r²SCAN or might become so, and the hybrid hasn't tested any other charge. The valence-band top is the perfect cell's highest level, moved by r²SCAN's step from its k-point to the true top, and the gap of 3.2 eV is HSE06's by our DFT code.", "Its levels in HSE06 aren't settled, since not every run finished soundly.", "Counting from the valence-band top, the study from r²SCAN's energies, in the same gap, has (+1/0) at 1.64 eV; (0/−1) at 1.87 eV; (−1/−2) at 1.98 eV; (−2/−3) at 2.61 eV.", "These further numbers aren't settled. By HSE06's own states, at 0, −1, −2 and −3, (0/−1) lies 1.08 eV above the valence-band top, (−1/−2) lies 1.36 eV above the valence-band top and (−2/−3) lies 1.48 eV above the valence-band top.", "The remaining notes are on the crystal's structure and ground state.", "The crystal lies 14 meV per atom above another structure of this formula, one from our own calculations in space group P2_1/m.", "At its size, the gap in r²SCAN is typically 20 to 40% too narrow, by our tests, and can be under half the real one."], "on_the_method": {"known_error": "This sort of defect wasn't checked systematically, but donors' levels deeper than 0.1 eV were 0.3 eV from measured ones on average, and anion vacancies' 0.5 eV."}}, "run_times": {"this_property": ["Our DFT code, r²SCAN single point, 2 runs (20 atoms): 9 s (54 k-points) and 15 s (200 k-points) on 4 vCPUs (AMD EPYC).", "Our DFT code, HSE06 single point with band energies (20 atoms, 90 k-points, bands at 4 k-points): 3.4 min on 16 vCPUs (AMD EPYC).", "Our DFT code, r²SCAN single point with band energies (20 atoms, 96 k-points, bands at 4 k-points): 21 s on 4 vCPUs (AMD EPYC).", "Our DFT code, r²SCAN DFPT Γ-point phonons, permittivity and Born charges with their ground state (20 atoms, 120 k-points, further k-points of its own for the field's response): 3.2 min on 16 vCPUs (AMD EPYC).", "pydefect, finite-size charge corrections, 45 runs: 2 to 3 s each on 4 vCPUs, summing to 1.7 min.", "Its runs, timed or not, include those on the perfect crystal, and the semilocal search for the defect's structures."]}}